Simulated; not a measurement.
{"material": "amorphous Si₇₂Mg₂₈ oxynitride with 41% N", "family": "silicate glasses and oxynitrides", "design": {"base": "Si", "second": "Mg", "second_percent": 28, "third": null, "third_percent": 0, "fourth": null, "fourth_percent": 0, "nitrogen": 41}, "nominal_atomic_percent": {"Mg": 11.54, "N": 24.11, "O": 34.69, "Si": 29.66}, "method": "One cell of this glass, which learned potentials quenched from the melt and DFT then relaxed. One cell's values scatter about the glass's. Springs kept the hot anions from pairing. So fast a quench leaves more disorder than a real glass has, and the composition may really crystallise or unmix. VASP then calculated the cells in r²SCAN+rVV10 at one k-point, without spin. A cell counts as relaxed if no force is over 0.15 eV/Å. A learned potential proposes how the ions follow a strain or a field, and directions in which it slides are pinned. That can leave one cell's modulus a fifth too high. The moduli are Voigt's averages, an upper bound. Neighbours are counted within 1.32 times the cation's usual distance to its three nearest anions, and their means are over the cations. The mean bond length averages each kind of bond's median. The formation energy is from the elements' crystals and molecules, whose runs had their own cutoff and k-meshes, with no correction. The electrons' responses are plain r²SCAN's. The spectrum is of independent electrons on a finer mesh, with the empty bands raised by HSE06's shift. Tauc's line is fitted where α is 30,000 to 200,000 per cm, and no gap is given where it ends well below the cells' lowest transitions. The index is at 633 nm, from ε∞ in a finite field, with that spectrum's dispersion.", "check_against_measurements": {"summary": "Against measurements on dense films and bulk glasses of oxides and oxynitrides, this method's mean error, and its root-mean-square error in a change, were: density 1% low and 5% (45 cases); Young's modulus 18% low and 21% (29 cases); index 1% high and 3% (34 cases); dielectric constant κ 3% low and 37% (76 cases); Tauc gap 13% low and 23% (31 cases, and 1 with no value). Over amorphous materials of all sorts, they were 1% high and 2% for 50 bond lengths, and 1% high and 13% for 53 coordination numbers. No formation energy or thermal conductivity was compared.", "properties": {"density": {"bar": "met", "least_change_taken_as_resolved": "12%"}, "Young's modulus": {"bar": "missed, with an error in a change of 21% (23% among films), against a bar of 11% and 64% for predicting no change", "least_change_taken_as_resolved": "26%"}, "refractive index": {"bar": "missed, with an error in a change of 4.1% among films, against a bar of 3.5% and 19% for predicting no change", "least_change_taken_as_resolved": "7%"}, "dielectric constant κ": {"bar": "missed, with an error in a change of 37% (45% among films), against a bar of 15% and 90% for predicting no change", "least_change_taken_as_resolved": "45%"}, "Tauc gap": {"bar": "missed, with an error in a change of 23%, against a bar of 9% and 39% for predicting no change", "least_change_taken_as_resolved": "26%"}, "mean bond length": {"bar": "missed, with an error in a change of 2.7% among films, against a bar of 2% and 22% for predicting no change", "least_change_taken_as_resolved": "4%"}, "mean coordination number": {"bar": "missed, with an error in a change of 13% (15% among films), against a bar of 10% and 69% for predicting no change", "least_change_taken_as_resolved": "17%"}}}, "atoms_in_the_cell": {"Mg": 12, "N": 24, "O": 34, "Si": 29}, "density_g_per_cm3": 2.832, "youngs_modulus_gpa": 143.546, "mean_coordination": 4.146, "mean_bond_length_angstrom": 1.792, "formation_energy_ev_per_atom": -2.168, "static_dielectric_constant": 8.148, "refractive_index": 1.753, "tauc_gap_ev": 5.42, "bulk_modulus_gpa": 91.661, "shear_modulus_gpa": 57.929, "electronic_dielectric_constant": 3.011, "hse06_gap_between_levels_at_gamma_ev": 4.309, "failures": [], "structure_from_the_learned_potential": {"cubic_cell_side_angstrom": 10.529, "positions_angstrom": {"Mg": [[1.861, 4.867, 8.926], [7.944, 1.007, 8.039], [4.304, 9.767, 2.098], [2.585, 7.216, 3.867], [9.972, 0.619, 10.095], [7.072, 4.698, 0.555], [2.681, 7.168, 0.867], [1.536, 3.319, 1.375], [6.954, 10.009, 10.503], [0.469, 4.968, 6.481], [3.567, 2.696, 6.324], [7.913, 10.241, 5.169]], "N": [[1.429, 6.898, 9.528], [1.46, 0.403, 3.14], [9.393, 6.702, 2.831], [6.094, 10.457, 4.323], [1.958, 10.146, 5.973], [8.165, 0.988, 0.995], [3.727, 5.98, 4.999], [2.605, 9.236, 1.007], [3.595, 9.207, 3.983], [4.7, 9.381, 6.604], [10.317, 2.292, 1.942], [6.135, 0.151, 8.661], [4.921, 4.122, 6.811], [3.666, 1.364, 4.836], [5.947, 7.681, 4.808], [2.702, 9.3, 8.577], [7.569, 9.142, 6.918], [4.451, 6.837, 2.496], [6.991, 6.605, 1.107], [6.56, 5.41, 4.156], [10.274, 4.926, 8.784], [5.725, 5.123, 9.248], [5.673, 2.873, 3.615], [3.658, 6.54, 7.927]], "O": [[0.155, 8.42, 4.732], [5.641, 8.959, 1.02], [8.639, 6.96, 5.388], [3.088, 3.97, 10.042], [1.443, 7.613, 6.867], [8.443, 1.268, 6.19], [9.528, 1.976, 8.821], [7.814, 3.654, 2.232], [8.201, 3.411, 4.757], [10.324, 9.831, 1.32], [10.164, 9.506, 7.14], [4.629, 1.176, 2.291], [8.596, 3.588, 10.455], [9.302, 7.416, 8.475], [8.704, 9.86, 9.268], [3.106, 3.364, 2.365], [5.316, 3.657, 0.958], [7.588, 3.594, 8.027], [9.798, 3.498, 6.839], [6.899, 5.92, 6.907], [5.916, 7.961, 8.687], [5.257, 2.6, 9.183], [8.101, 8.926, 1.798], [1.417, 7.12, 2.31], [1.428, 0.618, 0.05], [3.969, 0.584, 10.19], [0.482, 5.843, 4.799], [4.413, 6.96, 10.504], [2.327, 4.448, 6.93], [0.629, 4.926, 1.15], [3.647, 1.13, 7.694], [9.697, 6.914, 0.475], [0.014, 2.152, 4.775], [9.232, 0.278, 3.506]], "Si": [[5.063, 6.347, 4.004], [2.667, 0.063, 4.425], [7.046, 3.85, 3.729], [1.358, 10.226, 1.573], [4.986, 6.677, 9.0], [7.077, 6.535, 5.394], [0.769, 8.938, 6.158], [8.378, 7.316, 1.607], [3.733, 5.347, 6.547], [8.877, 10.336, 1.967], [0.173, 6.262, 1.806], [2.699, 10.117, 10.088], [8.756, 2.617, 1.283], [6.064, 9.258, 7.664], [9.217, 2.559, 5.671], [5.48, 7.349, 1.268], [5.141, 1.268, 3.987], [9.933, 6.939, 4.431], [3.253, 10.124, 7.113], [10.279, 6.505, 9.403], [2.311, 7.605, 8.271], [9.192, 3.567, 8.627], [8.871, 8.889, 7.948], [0.036, 1.399, 3.352], [5.095, 9.162, 4.901], [6.311, 4.567, 7.635], [4.807, 1.105, 8.909], [4.672, 3.893, 9.963], [4.578, 2.868, 2.254]]}}, "structure_relaxed_by_dft": {"cubic_cell_side_angstrom": 10.521, "positions_angstrom": {"Mg": [[1.857, 4.85, 8.916], [7.934, 1.025, 8.047], [4.299, 9.766, 2.092], [2.588, 7.224, 3.857], [9.965, 0.597, 10.08], [7.075, 4.695, 0.544], [2.686, 7.139, 0.874], [1.535, 3.318, 1.397], [6.945, 9.999, 10.496], [0.47, 4.962, 6.474], [3.539, 2.702, 6.319], [7.908, 10.242, 5.171]], "N": [[1.431, 6.894, 9.522], [1.459, 0.401, 3.141], [9.378, 6.69, 2.827], [6.095, 10.452, 4.328], [1.954, 10.135, 5.971], [8.154, 0.988, 0.991], [3.719, 5.976, 4.987], [2.602, 9.224, 1.009], [3.595, 9.201, 3.974], [4.692, 9.374, 6.602], [10.306, 2.292, 1.948], [6.125, 0.153, 8.65], [4.909, 4.113, 6.812], [3.674, 1.353, 4.844], [5.936, 7.676, 4.795], [2.701, 9.291, 8.572], [7.56, 9.129, 6.903], [4.44, 6.823, 2.483], [6.984, 6.604, 1.072], [6.564, 5.415, 4.145], [10.267, 4.919, 8.779], [5.729, 5.119, 9.234], [5.686, 2.873, 3.61], [3.668, 6.542, 7.91]], "O": [[0.157, 8.41, 4.726], [5.629, 8.956, 1.012], [8.634, 6.961, 5.389], [3.088, 3.977, 10.043], [1.444, 7.596, 6.859], [8.424, 1.271, 6.195], [9.531, 1.966, 8.819], [7.808, 3.67, 2.22], [8.213, 3.413, 4.748], [10.307, 9.825, 1.321], [10.161, 9.488, 7.145], [4.628, 1.18, 2.292], [8.592, 3.585, 10.438], [9.288, 7.405, 8.475], [8.681, 9.846, 9.262], [3.109, 3.368, 2.379], [5.319, 3.669, 0.963], [7.585, 3.582, 8.018], [9.795, 3.491, 6.843], [6.896, 5.913, 6.899], [5.926, 7.961, 8.69], [5.257, 2.601, 9.193], [8.089, 8.916, 1.812], [1.407, 7.137, 2.309], [1.414, 0.611, 0.04], [3.959, 0.592, 10.189], [0.476, 5.822, 4.784], [4.406, 6.951, 10.486], [2.32, 4.443, 6.921], [0.64, 4.93, 1.147], [3.638, 1.139, 7.694], [9.694, 6.915, 0.474], [0.022, 2.138, 4.786], [9.22, 0.279, 3.513]], "Si": [[5.056, 6.34, 3.994], [2.666, 0.063, 4.425], [7.055, 3.855, 3.724], [1.354, 10.211, 1.577], [4.992, 6.674, 8.985], [7.068, 6.539, 5.386], [0.772, 8.927, 6.154], [8.363, 7.308, 1.6], [3.729, 5.344, 6.535], [8.859, 10.332, 1.972], [0.169, 6.262, 1.808], [2.694, 10.107, 10.084], [8.748, 2.615, 1.282], [6.06, 9.252, 7.655], [9.214, 2.553, 5.673], [5.474, 7.344, 1.259], [5.148, 1.274, 3.99], [9.923, 6.931, 4.426], [3.249, 10.121, 7.108], [10.276, 6.498, 9.394], [2.316, 7.596, 8.265], [9.194, 3.561, 8.622], [8.857, 8.876, 7.939], [0.038, 1.397, 3.353], [5.09, 9.161, 4.899], [6.307, 4.555, 7.623], [4.801, 1.111, 8.908], [4.674, 3.902, 9.958], [4.586, 2.873, 2.258]]}}, "run_times": ["melt and quench on the learned potential PET-MAD-S 1.6 (with VASP's single points, to correct its pressure), 6 runs (99 to 100 atoms): 3,781 to 4,730 s each on 4 vCPUs (AMD EPYC, Intel Xeon).", "r²SCAN+rVV10 relaxation in VASP, 6 runs (99 to 100 atoms): 192 to 277 s each on 16 vCPUs (AMD EPYC, Intel Xeon).", "r²SCAN response to a field in VASP, 4 runs (99 to 100 atoms): 382 to 1,241 s each on 16 vCPUs (AMD EPYC, Intel Xeon).", "r²SCAN+rVV10 force constants in VASP, 4 runs (99 to 100 atoms): 522 to 583 s each on 16 vCPUs (AMD EPYC).", "r²SCAN+rVV10 elastic constants in VASP, 6 runs (99 to 100 atoms): 521 to 1,334 s each on 16 vCPUs (AMD EPYC).", "HSE06 levels in VASP, 4 runs (99 to 100 atoms): 76 to 170 s each on 16 vCPUs (AMD EPYC, Intel Xeon).", "r²SCAN optical spectrum in VASP, 4 runs (99 to 100 atoms): 267 to 657 s each on 16 vCPUs (AMD EPYC, Intel Xeon)."]}